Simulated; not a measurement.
{"formula": "Ni(N2H5)2(SO4)2", "space_group": "P-1", "property": "surface energy and band edges", "of": {"face": "(1 0 0)", "termination": "O (out of SO2), with H at 1.13 Å, SO (out of SO2) at 1.32 Å and O at 1.56 Å beneath it as cut"}, "method": {"name": "r²SCAN+U+rVV10 (U = 2.4 eV on Ni) on a slab, with HSE06 for the band edges that are marked so", "program": "dft", "known_error": "Magnets with a gap are untested, and on ten faces of other crystals ionisation energies were on average 0.8 eV too low in r²SCAN and 0.4 eV off in HSE06, and up to 1.7 and 1.1 too low. No slab in those tests had a U."}, "notes": ["The slab was started in the crystal's magnetic order, and no other was tried at the face.", "The band edges are the crystal's own, and leave out the face's states in the gap.", "Layers, chains or molecules can stay where the learned potential left them, with forces under the limit, so the outer atoms' moves are unsure.", "The moments are sizes, for each element's outermost atoms, however deep those lie. Each is within a sphere whose radius is about 0.4 of its atom's shortest bond, so a change in that bond at the face changes the value by that alone.", "The cut isn't flat, but goes round some atoms.", "With a U, the d or f electrons at a face may have several states, and no other was sought.", "The slab is bare and stoichiometric. A learned potential (PET-OMat) chose its cut and starting positions, from which r²SCAN+U+rVV10 relaxed it, with its middle held. A reconstruction may have been missed.", "The remaining notes are on the crystal's structure and ground state.", "In our tests on oxides of divalent Mn or Ni, the gap in r²SCAN with a U was mostly too narrow, by up to 1.8 eV.", "r²SCAN+U+rVV10 can choose the wrong magnetic order, or give one to a crystal that really has none."], "values": {"surface_energy_J_per_m2": 0.67, "ionisation_energy_eV": 7.92, "electron_affinity_eV": 3.7, "ionisation_energy_hse06_eV": 8.71, "electron_affinity_hse06_eV": 3.18, "gap_at_face_eV": 2.9, "filled_surface_states_above_valence_top_eV": 0.47, "empty_surface_states_below_conduction_bottom_eV": 0.86, "tensile_surface_stress_averaged_over_directions_N_per_m": 0.6, "outer_atoms_move_out_from_slab_middle_A": {"O": -0.42}, "moment_within_spheres_of_topmost_atoms_μB": {"Ni": 1.67}, "their_moment_within_spheres_in_the_crystal_μB": {"Ni": 1.72}}, "structure": {"cell": {"a": 5.234, "b": 5.774, "c": 7.217, "alpha": 89.65, "beta": 105.53, "gamma": 99.59}, "sites": [["Ni", "1a", 0, 0, 0], ["N", "2i", 0.0721, 0.8394, 0.2624], ["N", "2i", 0.2286, 0.6535, 0.2815], ["H", "2i", 0.1093, 0.2366, 0.7182], ["H", "2i", 0.1668, 0.951, 0.3788], ["H", "2i", 0.1166, 0.5112, 0.1932], ["H", "2i", 0.2766, 0.6019, 0.4238], ["H", "2i", 0.402, 0.7144, 0.2437], ["S", "2i", 0.3667, 0.7608, 0.7884], ["O", "2i", 0.1487, 0.7374, 0.8903], ["O", "2i", 0.3143, 0.5457, 0.6632], ["O", "2i", 0.359, 0.97, 0.6713], ["O", "2i", 0.3709, 0.226, 0.0658]], "relaxed_in": "r²SCAN+U+rVV10 (U = 2.4 eV on Ni)", "starting_structure": "a measured one from the Crystallography Open Database", "slab": {"atoms": 250, "thickness_A": 24.8, "surface_cell": {"a": 9.21, "b": 9.27, "gamma": 102.7}}}, "ground_state": {"method": "r²SCAN+U+rVV10", "program": "dft", "energy_above_hull_meV_per_atom": 85, "magnetic_order": "antiferromagnetic"}, "notes_on_the_results": {"notes": ["The cut breaks 4.8 Ni–O (2.09 Å) bonds per nm², besides 4.8 H···O (2.03 Å) hydrogen bonds, for the two new faces together."]}, "run_times": {"this_property": ["The learned potential PET-OMat, first guess at the structure, which DFT may not use (50 atoms): 11 s on 4 vCPUs (AMD EPYC).", "The learned potential PET-OMat, screening and relaxations of candidate slabs, 6 runs: from 10 s (at most 96 atoms) to 36 min (at most 200 atoms, 13 faces) on 16 vCPUs, summing to 53 min.", "r²SCAN+U+rVV10 relaxation in a fixed cell, 6 runs (spin-polarised, cell with vacuum): from 88 s (100 atoms, 6 k-points, 8 steps) to 5.7 min (250 atoms, 4 k-points, 9 steps) on 16 vCPUs (Intel Xeon), summing to 17 min.", "r²SCAN+U+rVV10 single point, 12 runs (spin-polarised): from 10 s (50 atoms, 45 k-points) to 3.9 min (250 atoms, 9 k-points, cell with vacuum) on 16 vCPUs, summing to 16 min.", "r²SCAN+U+rVV10 single point with band energies, 5 runs (spin-polarised): from 12 s (50 atoms, 3×3×3 k-mesh, bands at 1 k-point) to 4.6 min (150 atoms, 9 k-points, bands at 20 k-points, cell with vacuum) on 16 vCPUs (Intel Xeon), summing to 13 min.", "HSE06 single point with band energies (50 atoms, 18 k-points, bands at 2 k-points, spin-polarised): 1.7 min on 16 vCPUs (Intel Xeon).", "HSE06 single point, 3 runs (4 k-points, spin-polarised, cell with vacuum): from 3.7 min (100 atoms) to 12 min (150 atoms) on 16 vCPUs (Intel Xeon), summing to 20 min.", "Together these used 32 vCPU-hours.", "These runs were for 3 cuts of its faces together."]}}